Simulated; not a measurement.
{"formula": "Ca3NbAs3O", "space_group": "Pnma", "property": "relaxed structure and formation energy", "method": {"name": "r²SCAN", "program": "dft", "known_error": "On compounds other than oxides and halides in our tests, it missed measured formation enthalpies by 0.06 eV per atom and volumes by 1.6% on average. Its competing phases and elements may have used any of our builds. Put on one zero, their energies agreed within 0.13 meV per atom in nine of ten, but about one magnetic run in fifty ended in another state."}, "notes": ["A learned potential took the relaxation's first steps, and DFT finished it. No distortion of lower symmetry was looked for, except any that an order of spins or orbitals brings, so the crystal may be unstable against one.", "The hull is built from a list of measured and predicted phases of these elements, in the same method. Most of those were relaxed by a learned potential and then loosely by DFT, which in a few left the potential's cell as it was.", "In our tests the cohesive energies of 22 transition metals missed by 0.4 eV per atom on average, and a compound carries its elements' errors in proportion.", "A label such as Ca1 counts that element's sites, in the structure's order.", "The formation energy is relative to fcc Ca, bcc Nb, black As (not its usual form) and O₂ molecules.", "Our list of phases has no other structure of this formula, so none was compared.", "The gap in r²SCAN is typically 20 to 30% too narrow, by our tests."], "values": {"formation_energy_eV_per_atom": -1.65, "energy_above_hull_meV_per_atom": 0, "cohesive_energy_eV_per_atom": 4.67, "band_gap_eV": 1.48, "gap_is_direct": false, "least_direct_gap_eV": 1.51, "density_g_per_cm3": 3.85, "volume_Å3_per_atom": 24.47, "magnetic_order": "none", "dimensions_of_bonding": 3, "is_polar": false, "nearest_neighbours_Å": {"Nb–O": 1.9, "Ca–O": 2.36, "Nb–As": 2.43}, "neighbours": {"Ca1": "1 O at 2.36 Å and 5 As at 2.91 to 3.10 Å [CaOAs₅ octahedron, angles 76 to 110°]", "Ca2": "1 O at 2.37 Å and 5 As at 2.99 to 3.26 Å [CaOAs₅ octahedron, angles 77 to 111°]", "Nb": "1 O at 1.90 Å and 3 As (1 at 2.43 and 2 at 2.45 Å) [NbOAs₃ tetrahedron, angles 104 to 123°]", "As1": "1 Nb at 2.43 Å and 5 Ca (1 at 2.91, 3 at 3.02 and 1 at 3.10 Å)", "As2": "1 Nb at 2.45 Å and 5 Ca at 2.99 to 3.26 Å", "O": "1 Nb at 1.90 Å and 3 Ca (1 at 2.36 and 2 at 2.37 Å)"}, "shortest_distances_of_other_pairs_Å": {"Ca–Nb": 3.39, "Ca–Ca": 3.78}, "lowest_mixture_of_other_formulas": [{"formula": "CaAs", "space_group": "P-62m", "share_of_atoms": 0.5, "formation_energy_eV_per_atom": -1.288, "structure_is_from": "the Materials Project"}, {"formula": "NbAs", "space_group": "I4_1md", "share_of_atoms": 0.25, "formation_energy_eV_per_atom": -0.792, "structure_is_from": "the Materials Project"}, {"formula": "CaO", "space_group": "Fm-3m", "share_of_atoms": 0.25, "formation_energy_eV_per_atom": -3.219, "structure_is_from": "the Materials Project"}], "energy_above_that_mixture_meV_per_atom": -3}, "structure": {"cell": {"a": 6.113, "b": 10.315, "c": 12.416}, "sites": [["Ca", "4c", 0.2319, 0.25, 0.126], ["Ca", "8d", 0.2491, 0.5426, 0.3748], ["Nb", "4c", 0.1536, 0.25, 0.5509], ["As", "4c", 0.2383, 0.25, 0.3601], ["As", "8d", 0.2378, 0.5411, 0.128], ["O", "4c", 0.3437, 0.25, 0.9437]], "relaxed_in": "r²SCAN", "before_relaxation": {"source": "a guess, made by putting other elements into another crystal's structure, and relaxing or resizing it with learned potentials", "space_group": "Pnma", "cell": {"a": 6.116, "b": 10.315, "c": 12.452}, "sites": [["Ca", "4c", 0.2331, 0.25, 0.1259], ["Ca", "8d", 0.2483, 0.5425, 0.3751], ["Nb", "4c", 0.1554, 0.25, 0.5499], ["As", "4c", 0.2415, 0.25, 0.3595], ["As", "8d", 0.237, 0.5416, 0.1284], ["O", "4c", 0.3457, 0.25, 0.9444]]}}, "notes_on_the_results": {"notes": ["Through its 5 As and 1 O, Ca1 shares edges with 10 Ca and 1 Nb, and corners with 2 Ca (Ca–As–Ca 174°) and 4 Nb. Through its 5 As and 1 O, Ca2 shares edges with 8 Ca and 2 Nb, and corners with 6 Ca (Ca–O/As–Ca 129 to 179°) and 2 Nb. Through its 3 As and 1 O, Nb shares edges with 5 Ca, and corners with 8 Ca.", "The relaxed crystal is itself among the listed phases, one built by analogy with a form of Ba₃NbAs₃O.", "No moments survive from a start with parallel spins.", "The band gap is indirect, from a point near k = (0, 0.24, 0) to a point near k = (0.03, 0.33, 0.31). At their nearest, the two edges' k-points lie 0.17 Å⁻¹ apart. The least direct gap lies at a point near k = (0, 0.37, 0.11). Here k is in the reciprocal axes of the conventional cell."]}, "run_times": {"relaxation_and_ground_state": ["The learned potential PET-MAD, first guess at the structure, which DFT may not use (32 atoms): 13 s on 4 vCPUs (Intel Xeon).", "r²SCAN single point (32 atoms, 12 k-points, spin-polarised): 48 s on 4 vCPUs (AMD EPYC).", "r²SCAN single point (32 atoms, 48 k-points): 19 s on 16 vCPUs (AMD EPYC).", "r²SCAN relaxation (32 atoms, 12 k-points, 6 steps): 16 s on 16 vCPUs (AMD EPYC).", "r²SCAN single point with band energies, 4 runs (32 atoms, 12 k-points): from 15 s (bands at 6 k-points) to 38 s (bands at 41 k-points) on 16 vCPUs (AMD EPYC), summing to 1.8 min.", "Together these used 41 vCPU-minutes."]}}